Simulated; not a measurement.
{"series": "Selective deposition: MeSH [methanethiol] on each surface", "what_changes": "the surface", "about": "These values are gathered from the members' own records, and the series may have further members that aren't given here. A pair of members is compared in the methods that have both. The methods disagree on it if two put it in opposite orders, each by more than any stated margin, and it's otherwise too close to tell if one is within that margin. Signs are counted likewise. A percentage is null where the mean size is within the margin. Agreement between methods doesn't show that they're right.", "quantities": [{"quantity": "the whole molecule's adsorption energy, in eV", "methods_and_checks": ["Plane-wave PAW DFT on slabs in the DFT code. Learned potentials proposed the structures, r²SCAN+rVV10 converged them, and any other method is a single point on those. Energies have no zero-point terms. The fastest of the searched reactions is taken for each member, by transition-state theory at 250 °C and 10 Pa, so its sort can change along the series. No rate can exceed the gas's collisions with a site. A star marks what is bound to the surface, and an amorphous face is one small patch, whose sites may not be typical. A product can fall back until its by-product leaves, or until a further step uses it up, which is assumed to take a second. An H atom that splits off an arriving molecule on a metal is assumed not to return. This method's transition states missed our check against measurements: r²SCAN+rVV10 put 18 of 19, mostly of small molecules on silicon and metals, lower against the gas than experiments do, and was off by 0.38 eV on average (76% of their mean size, or 3.7 decades in a rate at 250 °C), and rev-vdW-DF2 by 0.30 eV (59%). A second check judged r²SCAN+rVV10's mean errors by pass marks that we fixed beforehand. Its measurements are mostly of small molecules, and its desorptions mostly of weakly bound ones, near 200 K. The 55 free-energy barriers to desorption from metals were 22% off, mostly too high, which passes, but is no better than guessing one value for all (rev-vdW-DF2 was 30% off, mostly too low, and misses). Without Au and Ag r²SCAN+rVV10's error is 32%, which would miss. The 31 on bare oxides and graphite were 18% off, which passes (rev-vdW-DF2 was 29% off, and misses). The 20 prefactors of desorption were 1.5 decades off, mostly too high, which only just passes, but is no better than guessing one value for all. The 16 free-energy barriers to a first reaction on metals were 26% off, mostly too low, which misses (rev-vdW-DF2 was 26% off, mostly too low, and misses). The 14 free-energy barriers to a layer's decomposition on metals were 51% off, mostly too high, which misses, and is no better than guessing one value for all (rev-vdW-DF2 was 50% off, and misses). The worst was four times too high, in a perfect layer that left its fragments no free site, and 3 more layers gave no value. The 10 chances that a precursor reacts at a collision were 4.2 decades off, too high in 8, which misses, and is no better than guessing one value for all (rev-vdW-DF2 was 4.0 decades off, too high in 8, and misses). About half of those references are our estimates from the dose that saturates a face, whereas the calculation is for its best site. The 12 chances that H₂ or CH₄ reacts at a collision with a metal were 1.6 decades off, too high in 12, which passes (rev-vdW-DF2 was 1.0 decades off, too high in 10, and passes). The 43 full layers' densities were 27% off, which misses. On metals the outcome was right for 42 of 43 molecules that react on heating, and 18 of 27 that leave whole, which misses. Another 5 of its slowest cases hadn't ended. No rate was checked for a precursor of Mo, Ru or Hf, on a native oxide, or for any precursor on a layer. These are calculated steps on ideal slabs, and no forecast of whether or where a film grows, even where the methods agree. A rule that we built on such steps called 22 of 50 published cases of selective deposition rightly (44%), where always saying “no selectivity” gets 25."], "members": [{"member": "amorphous Al₂O₃ with 7.2 OH per nm²", "r²SCAN+rVV10": -0.8, "rev-vdW-DF2": -0.73, "optB88-vdW": -0.83, "HSE06-D3(BJ)": -0.83, "ωB97M-V": -0.79}, {"member": "amorphous HfO₂ with 6.7 OH per nm²", "r²SCAN+rVV10": -0.86, "rev-vdW-DF2": -0.75, "optB88-vdW": -0.88, "HSE06-D3(BJ)": -0.95, "ωB97M-V": -0.89}, {"member": "amorphous SiO₂ with 4.1 OH per nm²", "r²SCAN+rVV10": -0.67, "rev-vdW-DF2": -0.67, "optB88-vdW": -0.79, "HSE06-D3(BJ)": -0.76, "ωB97M-V": -0.65}, {"member": "amorphous Si₃N₄ with 4.3 NH₂ and 4.3 NH per nm²", "r²SCAN+rVV10": -0.61, "rev-vdW-DF2": -0.58, "optB88-vdW": -0.67, "HSE06-D3(BJ)": -0.7, "ωB97M-V": -0.57}, {"member": "bare Cu(111)", "r²SCAN+rVV10": -0.86, "rev-vdW-DF2": -0.69, "optB88-vdW": -0.71}, {"member": "bare Mo(110)", "r²SCAN+rVV10": -1.8, "rev-vdW-DF2": -1.63, "optB88-vdW": -1.57}, {"member": "bare Ru(0001)", "r²SCAN+rVV10": -1.8, "rev-vdW-DF2": -1.57, "optB88-vdW": -1.47}, {"member": "bare TiN(100)", "r²SCAN+rVV10": -0.8, "rev-vdW-DF2": -0.72, "optB88-vdW": -0.78}, {"member": "bare W(110)", "rev-vdW-DF2": -1.64, "optB88-vdW": -1.55}, {"member": "methylated amorphous SiO₂ (a model of SiOCH), with 2.8 Si–CH₃ and 1.4 OH per nm²", "r²SCAN+rVV10": -0.55, "rev-vdW-DF2": -0.55, "optB88-vdW": -0.66, "HSE06-D3(BJ)": -0.63, "ωB97M-V": -0.54}]}, {"quantity": "the energy of the fastest reaction's top, from the reactants, in eV", "methods_and_checks": ["Plane-wave PAW DFT on slabs in the DFT code. Learned potentials proposed the structures, r²SCAN+rVV10 converged them, and any other method is a single point on those. Energies have no zero-point terms. The fastest of the searched reactions is taken for each member, by transition-state theory at 250 °C and 10 Pa, so its sort can change along the series. No rate can exceed the gas's collisions with a site. A star marks what is bound to the surface, and an amorphous face is one small patch, whose sites may not be typical. A product can fall back until its by-product leaves, or until a further step uses it up, which is assumed to take a second. An H atom that splits off an arriving molecule on a metal is assumed not to return. This method's transition states missed our check against measurements: r²SCAN+rVV10 put 18 of 19, mostly of small molecules on silicon and metals, lower against the gas than experiments do, and was off by 0.38 eV on average (76% of their mean size, or 3.7 decades in a rate at 250 °C), and rev-vdW-DF2 by 0.30 eV (59%). A second check judged r²SCAN+rVV10's mean errors by pass marks that we fixed beforehand. Its measurements are mostly of small molecules, and its desorptions mostly of weakly bound ones, near 200 K. The 55 free-energy barriers to desorption from metals were 22% off, mostly too high, which passes, but is no better than guessing one value for all (rev-vdW-DF2 was 30% off, mostly too low, and misses). Without Au and Ag r²SCAN+rVV10's error is 32%, which would miss. The 31 on bare oxides and graphite were 18% off, which passes (rev-vdW-DF2 was 29% off, and misses). The 20 prefactors of desorption were 1.5 decades off, mostly too high, which only just passes, but is no better than guessing one value for all. The 16 free-energy barriers to a first reaction on metals were 26% off, mostly too low, which misses (rev-vdW-DF2 was 26% off, mostly too low, and misses). The 14 free-energy barriers to a layer's decomposition on metals were 51% off, mostly too high, which misses, and is no better than guessing one value for all (rev-vdW-DF2 was 50% off, and misses). The worst was four times too high, in a perfect layer that left its fragments no free site, and 3 more layers gave no value. The 10 chances that a precursor reacts at a collision were 4.2 decades off, too high in 8, which misses, and is no better than guessing one value for all (rev-vdW-DF2 was 4.0 decades off, too high in 8, and misses). About half of those references are our estimates from the dose that saturates a face, whereas the calculation is for its best site. The 12 chances that H₂ or CH₄ reacts at a collision with a metal were 1.6 decades off, too high in 12, which passes (rev-vdW-DF2 was 1.0 decades off, too high in 10, and passes). The 43 full layers' densities were 27% off, which misses. On metals the outcome was right for 42 of 43 molecules that react on heating, and 18 of 27 that leave whole, which misses. Another 5 of its slowest cases hadn't ended. No rate was checked for a precursor of Mo, Ru or Hf, on a native oxide, or for any precursor on a layer. These are calculated steps on ideal slabs, and no forecast of whether or where a film grows, even where the methods agree. A rule that we built on such steps called 22 of 50 published cases of selective deposition rightly (44%), where always saying “no selectivity” gets 25."], "members": [{"member": "amorphous Al₂O₃ with 7.2 OH per nm²", "note": "OH* + MeSH → SMe* + H₂O. The path rises to its products with no saddle. Another reaction is quicker, but mostly turns back (MeSH → SMe* + H*, by S–H scission)."}, {"member": "amorphous HfO₂ with 6.7 OH per nm²", "note": "OH* + MeSH → SMe* + H₂O. Its top has no imaginary vibration among the atoms that were moved, so it's very flat, or needs more of the face to move. Its saddle is very loose, or another motion's. In r²SCAN+rVV10 its products lie 0.56 eV above that top, which can matter more to its rate.", "r²SCAN+rVV10": -0.46, "rev-vdW-DF2": -0.33, "optB88-vdW": -0.39, "HSE06-D3(BJ)": -0.52, "ωB97M-V": -0.32}, {"member": "amorphous SiO₂ with 4.1 OH per nm²", "note": "OH* + MeSH → SMe* + H₂O.", "r²SCAN+rVV10": 1.08, "rev-vdW-DF2": 1.04, "optB88-vdW": 1.06, "HSE06-D3(BJ)": 1.1, "ωB97M-V": 1.35}, {"member": "amorphous Si₃N₄ with 4.3 NH₂ and 4.3 NH per nm²", "note": "NH₂* + MeSH → SMe* + NH₃. Another reaction is quicker, but mostly turns back (MeSH → SMe* + H*, by S–H scission, opening one of the face's Si–N bonds).", "r²SCAN+rVV10": 0.5, "rev-vdW-DF2": 0.45, "optB88-vdW": 0.42, "HSE06-D3(BJ)": 0.39, "ωB97M-V": 0.56}, {"member": "bare Cu(111)", "note": "MeSH → SMe* + H*, by S–H scission.", "r²SCAN+rVV10": -0.46, "rev-vdW-DF2": -0.21, "optB88-vdW": -0.16}, {"member": "bare Mo(110)", "note": "MeSH → CH₃S* + H*. A path with no barrier was found."}, {"member": "bare Ru(0001)", "note": "MeSH → SMe* + H*, by S–H scission.", "r²SCAN+rVV10": -1.63, "rev-vdW-DF2": -1.39, "optB88-vdW": -1.25}, {"member": "bare TiN(100)", "note": "MeSH → SMe* + H*, by S–H scission, on the face's metal atoms. Another reaction is quicker, but mostly turns back (MeSH → SMe* + H*, by S–H scission, with the H going to the face's N).", "r²SCAN+rVV10": -0.22, "rev-vdW-DF2": -0.09, "optB88-vdW": -0.17}, {"member": "bare W(110)", "note": "MeSH → SMe* + H*, by S–H scission. A path with no barrier was found."}, {"member": "methylated amorphous SiO₂ (a model of SiOCH), with 2.8 Si–CH₃ and 1.4 OH per nm²", "note": "OH* + MeSH → SMe* + H₂O. Another reaction is quicker, but mostly turns back (MeSH → SMe* + H*, by S–H scission, opening one of the face's Si–O bonds).", "r²SCAN+rVV10": 1.05, "rev-vdW-DF2": 1.02, "optB88-vdW": 1.0, "HSE06-D3(BJ)": 1.03, "ωB97M-V": 1.21}], "agreement": {"margin": 0.03, "all methods": {"on_each_member's_sign": {"agree": 7, "disagree": 0}, "on_each_pair's_order": {"agree": 18, "disagree": 0, "too_close_to_tell": 3}}, "rev-vdW-DF2 against r²SCAN+rVV10": {"on_each_member's_sign": {"agree": 7, "disagree": 0}, "on_each_pair's_order": {"agree": 19, "disagree": 0, "too_close_to_tell": 2}, "mean_difference": 0.09, "mean_absolute_difference_as_percent_of_the_mean_size": 16.1, "mean_absolute_difference_in_changes_between_members_as_percent_of_their_mean_size": 13.4}, "optB88-vdW against r²SCAN+rVV10": {"on_each_member's_sign": {"agree": 7, "disagree": 0}, "on_each_pair's_order": {"agree": 18, "disagree": 0, "too_close_to_tell": 3}, "mean_difference": 0.0929, "mean_absolute_difference_as_percent_of_the_mean_size": 17.6, "mean_absolute_difference_in_changes_between_members_as_percent_of_their_mean_size": 17.9}, "HSE06-D3(BJ) against r²SCAN+rVV10": {"on_each_member's_sign": {"agree": 4, "disagree": 0}, "on_each_pair's_order": {"agree": 5, "disagree": 0, "too_close_to_tell": 1}, "mean_difference": -0.0425, "mean_absolute_difference_as_percent_of_the_mean_size": 6.8, "mean_absolute_difference_in_changes_between_members_as_percent_of_their_mean_size": 8.3}, "ωB97M-V against r²SCAN+rVV10": {"on_each_member's_sign": {"agree": 4, "disagree": 0}, "on_each_pair's_order": {"agree": 5, "disagree": 0, "too_close_to_tell": 1}, "mean_difference": 0.158, "mean_absolute_difference_as_percent_of_the_mean_size": 20.4, "mean_absolute_difference_in_changes_between_members_as_percent_of_their_mean_size": 12.6}}}, {"quantity": "the fastest reaction's effective free-energy barrier G at 250 °C and 10 Pa, in eV, such that its rate for a site is (kT/h) exp(−G/kT)", "methods_and_checks": ["Plane-wave PAW DFT on slabs in the DFT code. Learned potentials proposed the structures, r²SCAN+rVV10 converged them, and any other method is a single point on those. Energies have no zero-point terms. The fastest of the searched reactions is taken for each member, by transition-state theory at 250 °C and 10 Pa, so its sort can change along the series. No rate can exceed the gas's collisions with a site. A star marks what is bound to the surface, and an amorphous face is one small patch, whose sites may not be typical. A product can fall back until its by-product leaves, or until a further step uses it up, which is assumed to take a second. An H atom that splits off an arriving molecule on a metal is assumed not to return. This method's transition states missed our check against measurements: r²SCAN+rVV10 put 18 of 19, mostly of small molecules on silicon and metals, lower against the gas than experiments do, and was off by 0.38 eV on average (76% of their mean size, or 3.7 decades in a rate at 250 °C), and rev-vdW-DF2 by 0.30 eV (59%). A second check judged r²SCAN+rVV10's mean errors by pass marks that we fixed beforehand. Its measurements are mostly of small molecules, and its desorptions mostly of weakly bound ones, near 200 K. The 55 free-energy barriers to desorption from metals were 22% off, mostly too high, which passes, but is no better than guessing one value for all (rev-vdW-DF2 was 30% off, mostly too low, and misses). Without Au and Ag r²SCAN+rVV10's error is 32%, which would miss. The 31 on bare oxides and graphite were 18% off, which passes (rev-vdW-DF2 was 29% off, and misses). The 20 prefactors of desorption were 1.5 decades off, mostly too high, which only just passes, but is no better than guessing one value for all. The 16 free-energy barriers to a first reaction on metals were 26% off, mostly too low, which misses (rev-vdW-DF2 was 26% off, mostly too low, and misses). The 14 free-energy barriers to a layer's decomposition on metals were 51% off, mostly too high, which misses, and is no better than guessing one value for all (rev-vdW-DF2 was 50% off, and misses). The worst was four times too high, in a perfect layer that left its fragments no free site, and 3 more layers gave no value. The 10 chances that a precursor reacts at a collision were 4.2 decades off, too high in 8, which misses, and is no better than guessing one value for all (rev-vdW-DF2 was 4.0 decades off, too high in 8, and misses). About half of those references are our estimates from the dose that saturates a face, whereas the calculation is for its best site. The 12 chances that H₂ or CH₄ reacts at a collision with a metal were 1.6 decades off, too high in 12, which passes (rev-vdW-DF2 was 1.0 decades off, too high in 10, and passes). The 43 full layers' densities were 27% off, which misses. On metals the outcome was right for 42 of 43 molecules that react on heating, and 18 of 27 that leave whole, which misses. Another 5 of its slowest cases hadn't ended. No rate was checked for a precursor of Mo, Ru or Hf, on a native oxide, or for any precursor on a layer. These are calculated steps on ideal slabs, and no forecast of whether or where a film grows, even where the methods agree. A rule that we built on such steps called 22 of 50 published cases of selective deposition rightly (44%), where always saying “no selectivity” gets 25."], "members": [{"member": "amorphous Al₂O₃ with 7.2 OH per nm²", "note": "OH* + MeSH → SMe* + H₂O. The path rises to its products with no saddle. Another reaction is quicker, but mostly turns back (MeSH → SMe* + H*, by S–H scission). In r²SCAN+rVV10 that rate is 10^-3.0 s⁻¹.", "optB88-vdW": 1.85, "HSE06-D3(BJ)": 1.56, "ωB97M-V": 1.72}, {"member": "amorphous HfO₂ with 6.7 OH per nm²", "note": "OH* + MeSH → SMe* + H₂O. Its top has no imaginary vibration among the atoms that were moved, so it's very flat, or needs more of the face to move. Its saddle is very loose, or another motion's. In r²SCAN+rVV10 its products lie 0.56 eV above that top, which can matter more to its rate. In r²SCAN+rVV10 that rate is 10^2.3 s⁻¹.", "rev-vdW-DF2": 1.16, "optB88-vdW": 1.14, "HSE06-D3(BJ)": 0.97, "ωB97M-V": 1.14}, {"member": "amorphous SiO₂ with 4.1 OH per nm²", "note": "OH* + MeSH → SMe* + H₂O. In r²SCAN+rVV10 that rate is 10^-10.9 s⁻¹.", "r²SCAN+rVV10": 2.48, "rev-vdW-DF2": 2.44, "optB88-vdW": 2.46, "HSE06-D3(BJ)": 2.51, "ωB97M-V": 2.75}, {"member": "amorphous Si₃N₄ with 4.3 NH₂ and 4.3 NH per nm²", "note": "NH₂* + MeSH → SMe* + NH₃. Another reaction is quicker, but mostly turns back (MeSH → SMe* + H*, by S–H scission, opening one of the face's Si–N bonds). In r²SCAN+rVV10 that rate is 10^-6.1 s⁻¹.", "r²SCAN+rVV10": 1.99, "rev-vdW-DF2": 1.93, "optB88-vdW": 1.91, "HSE06-D3(BJ)": 1.88, "ωB97M-V": 2.05}, {"member": "bare Cu(111)", "note": "MeSH → SMe* + H*, by S–H scission. In r²SCAN+rVV10 that rate is 10^4.5 s⁻¹. By r²SCAN+rVV10 at 250 °C its H could return within a second, so its rate holds only if that H is carried off.", "r²SCAN+rVV10": 0.89, "rev-vdW-DF2": 0.97, "optB88-vdW": 1.02}, {"member": "bare Mo(110)", "note": "MeSH → CH₃S* + H*. A path with no barrier was found. In r²SCAN+rVV10 that rate is 10^4.5 s⁻¹.", "r²SCAN+rVV10": 0.88, "rev-vdW-DF2": 0.88, "optB88-vdW": 0.88}, {"member": "bare Ru(0001)", "note": "MeSH → SMe* + H*, by S–H scission. In r²SCAN+rVV10 that rate is 10^4.5 s⁻¹.", "r²SCAN+rVV10": 0.88, "rev-vdW-DF2": 0.88, "optB88-vdW": 0.88}, {"member": "bare TiN(100)", "note": "MeSH → SMe* + H*, by S–H scission, on the face's metal atoms. Another reaction is quicker, but mostly turns back (MeSH → SMe* + H*, by S–H scission, with the H going to the face's N). No value is given, since a reaction is crossed far faster than any lasts, so that the rate would rest on what happens next."}, {"member": "bare W(110)", "note": "MeSH → SMe* + H*, by S–H scission. A path with no barrier was found. In r²SCAN+rVV10 that rate is 10^4.5 s⁻¹.", "r²SCAN+rVV10": 0.88, "rev-vdW-DF2": 0.88, "optB88-vdW": 0.88}, {"member": "methylated amorphous SiO₂ (a model of SiOCH), with 2.8 Si–CH₃ and 1.4 OH per nm²", "note": "OH* + MeSH → SMe* + H₂O. Another reaction is quicker, but mostly turns back (MeSH → SMe* + H*, by S–H scission, opening one of the face's Si–O bonds). In r²SCAN+rVV10 that rate is 10^-10.5 s⁻¹.", "r²SCAN+rVV10": 2.44, "rev-vdW-DF2": 2.42, "optB88-vdW": 2.4, "HSE06-D3(BJ)": 2.43, "ωB97M-V": 2.6}]}, {"quantity": "the fastest reaction's barrier from the bound molecule, in eV", "methods_and_checks": ["Plane-wave PAW DFT on slabs in the DFT code. Learned potentials proposed the structures, r²SCAN+rVV10 converged them, and any other method is a single point on those. Energies have no zero-point terms. The fastest of the searched reactions is taken for each member, by transition-state theory at 250 °C and 10 Pa, so its sort can change along the series. No rate can exceed the gas's collisions with a site. A star marks what is bound to the surface, and an amorphous face is one small patch, whose sites may not be typical. A product can fall back until its by-product leaves, or until a further step uses it up, which is assumed to take a second. An H atom that splits off an arriving molecule on a metal is assumed not to return. This method's transition states missed our check against measurements: r²SCAN+rVV10 put 18 of 19, mostly of small molecules on silicon and metals, lower against the gas than experiments do, and was off by 0.38 eV on average (76% of their mean size, or 3.7 decades in a rate at 250 °C), and rev-vdW-DF2 by 0.30 eV (59%). A second check judged r²SCAN+rVV10's mean errors by pass marks that we fixed beforehand. Its measurements are mostly of small molecules, and its desorptions mostly of weakly bound ones, near 200 K. The 55 free-energy barriers to desorption from metals were 22% off, mostly too high, which passes, but is no better than guessing one value for all (rev-vdW-DF2 was 30% off, mostly too low, and misses). Without Au and Ag r²SCAN+rVV10's error is 32%, which would miss. The 31 on bare oxides and graphite were 18% off, which passes (rev-vdW-DF2 was 29% off, and misses). The 20 prefactors of desorption were 1.5 decades off, mostly too high, which only just passes, but is no better than guessing one value for all. The 16 free-energy barriers to a first reaction on metals were 26% off, mostly too low, which misses (rev-vdW-DF2 was 26% off, mostly too low, and misses). The 14 free-energy barriers to a layer's decomposition on metals were 51% off, mostly too high, which misses, and is no better than guessing one value for all (rev-vdW-DF2 was 50% off, and misses). The worst was four times too high, in a perfect layer that left its fragments no free site, and 3 more layers gave no value. The 10 chances that a precursor reacts at a collision were 4.2 decades off, too high in 8, which misses, and is no better than guessing one value for all (rev-vdW-DF2 was 4.0 decades off, too high in 8, and misses). About half of those references are our estimates from the dose that saturates a face, whereas the calculation is for its best site. The 12 chances that H₂ or CH₄ reacts at a collision with a metal were 1.6 decades off, too high in 12, which passes (rev-vdW-DF2 was 1.0 decades off, too high in 10, and passes). The 43 full layers' densities were 27% off, which misses. On metals the outcome was right for 42 of 43 molecules that react on heating, and 18 of 27 that leave whole, which misses. Another 5 of its slowest cases hadn't ended. No rate was checked for a precursor of Mo, Ru or Hf, on a native oxide, or for any precursor on a layer. These are calculated steps on ideal slabs, and no forecast of whether or where a film grows, even where the methods agree. A rule that we built on such steps called 22 of 50 published cases of selective deposition rightly (44%), where always saying “no selectivity” gets 25."], "members": [{"member": "amorphous HfO₂ with 6.7 OH per nm²", "note": "OH* + MeSH → SMe* + H₂O. Its top has no imaginary vibration among the atoms that were moved, so it's very flat, or needs more of the face to move. Its saddle is very loose, or another motion's. In r²SCAN+rVV10 its products lie 0.56 eV above that top, which can matter more to its rate.", "r²SCAN+rVV10": 0.4, "rev-vdW-DF2": 0.43, "optB88-vdW": 0.49, "HSE06-D3(BJ)": 0.43, "ωB97M-V": 0.56}, {"member": "amorphous SiO₂ with 4.1 OH per nm²", "note": "OH* + MeSH → SMe* + H₂O.", "r²SCAN+rVV10": 1.75, "rev-vdW-DF2": 1.71, "optB88-vdW": 1.85, "HSE06-D3(BJ)": 1.87, "ωB97M-V": 2.0}, {"member": "amorphous Si₃N₄ with 4.3 NH₂ and 4.3 NH per nm²", "note": "NH₂* + MeSH → SMe* + NH₃. Another reaction is quicker, but mostly turns back (MeSH → SMe* + H*, by S–H scission, opening one of the face's Si–N bonds).", "r²SCAN+rVV10": 1.12, "rev-vdW-DF2": 1.03, "optB88-vdW": 1.09, "HSE06-D3(BJ)": 1.1, "ωB97M-V": 1.14}, {"member": "bare Cu(111)", "note": "MeSH → SMe* + H*, by S–H scission.", "r²SCAN+rVV10": 0.41, "rev-vdW-DF2": 0.47, "optB88-vdW": 0.55}, {"member": "bare Ru(0001)", "note": "MeSH → SMe* + H*, by S–H scission.", "r²SCAN+rVV10": 0.17, "rev-vdW-DF2": 0.18, "optB88-vdW": 0.22}, {"member": "bare TiN(100)", "note": "MeSH → SMe* + H*, by S–H scission, on the face's metal atoms. Another reaction is quicker, but mostly turns back (MeSH → SMe* + H*, by S–H scission, with the H going to the face's N).", "r²SCAN+rVV10": 0.58, "rev-vdW-DF2": 0.63, "optB88-vdW": 0.61}, {"member": "methylated amorphous SiO₂ (a model of SiOCH), with 2.8 Si–CH₃ and 1.4 OH per nm²", "note": "OH* + MeSH → SMe* + H₂O. Another reaction is quicker, but mostly turns back (MeSH → SMe* + H*, by S–H scission, opening one of the face's Si–O bonds).", "r²SCAN+rVV10": 1.6, "rev-vdW-DF2": 1.57, "ωB97M-V": 1.75}]}]}